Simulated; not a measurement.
{"film": "amorphous InGaZnO₄ (cooled at 270 K/ps)", "defect": "one N in place of an O", "series": "N atoms in place of O in amorphous InGaZnO₄ (cooled at 270 K/ps), from site to site", "method": "Plane-wave PAW DFT in our DFT code, at the one k-point (¼, ¼, ¼) and at the film's own fixed lattice. r²SCAN found the structures, with the middle of a smooth cutoff at 330 eV in the searches and then at 540 eV. HSE06, DD-PBE0 and HISS are single points at those structures, at 510 eV. DD-PBE0 has 1/ε∞ = 0.279 of exact exchange, by the film's calculated ε∞, and HISS is a double range-separated hybrid. An even number of electrons was relaxed without spin, and then tested for a lower magnetic state in r²SCAN, but not in the hybrids. \"HSE06, relaxed\" is no single point, but has each structure converged again in HSE06. At each charge DFT relaxed starting structures about the site. Where a first round of those gave a form of the wanted sort, with an even number of electrons, a learned potential proposed more. The lowest form of that sort was taken, which needn't be the lowest in the cell. Where hops were searched, it then settled, step by step, into any lower minimum that it reaches with its charge kept, either over less than 0.2 eV or, if that minimum is no hop away, by a way no higher than its lowest hop. The film wasn't annealed about it. At −1 it's the ion N³⁻ at the chosen O's site, or within 2.5 Å of it. At 0 that N has one hole, and at +1 it's bonded to a neighbouring O, wherever the two then lie. A lone N with two holes, or one that is bonded to several O, wasn't searched. A single hole counts as trapped if two atoms have at least 0.45 of its spin in r²SCAN, by Hirshfeld's moments. r²SCAN tends to spread a hole, and to distort the film too little about it. It may find none where a hybrid would, and the hybrids' single points may bind one too weakly. That, or a missed form, would make the correlation energy U too low. A formation energy has the Fermi level at the same method's conduction edge, counts N from ½N₂ and O from ½O₂ at rest, and has Kumagai and Oba's correction for a charge's images. A level (q/q′) is the Fermi level at which those charges' lowest forms tie. Unless they say otherwise, levels are counted from the same method's conduction edge in the perfect cell, with its atoms at rest, so a positive one is in the band. The valence edge is that cell's highest filled level, and a level under it means that the holes would rather be in the band. Two charges' forms may lie at different places, and what is calculated from both then includes the energy of that move. The edges are from a 2×2×2 mesh through Γ. Electrons that spread over more than a quarter of the atoms are the band's, and give no value. Atoms' charges and spins, lengths and harmonic wavenumbers are r²SCAN's, the last with all but the defect's own atoms held. A free energy adds the ideal gases, those atoms' modes and an O₂'s spin states, less the chosen O's three modes for each O of the film that those atoms include or replace, and no other change in the film's vibrations or edges. To see whether the glass itself had relaxed, each of r²SCAN's forms was undone and relaxed, which can miss a gain. A form one hop away wasn't, and may include one. It's the end of a hop that was recorded, and others may end lower. In, Ga and Zn count as bonded to O, F or N within 2.65, 2.35 and 2.5 Å, and to Cl within 0.35 more. Two anions are bonded within 2.1 Å, or 2.3 with Cl. A metal's count of O leaves out an added O₂. Its bond to O is broken or made if it passes that length by 0.15 Å on both sides. Coordinates are in Å from the middle of the defect's anions, or from the O that has most of a lone hole, as are a form's distances to the chosen site and to other forms. The film's change leaves out any atom that is added or taken out, with its bonds.", "film's_making": "The film is modelled by 8 cubic, periodic and stoichiometric cells of 168 atoms, with no surface and no hydrogen of their own. A learned potential cooled each from a melt, at 270 K/ps from 1,900 to 700 K, at no pressure. r²SCAN relaxed the cells to zero pressure, though a cube keeps a shear stress of about 1 GPa, and aged them: it put a vacancy (neutral, and +2) or a proton at each O, or a hydride beside each metal atom, relaxed, undid that and relaxed again, and kept any form that was over 0.04 eV lower with no O–O or metal–metal bond. A wider search can still find lower ones. A sputtered or ALD film isn't made so, and its structure may differ.", "known_errors": "At 30 sites of ten such defects in three compositions, r²SCAN's search was repeated with up to twice the starts and other random shakes. Of their 55 forms, 51 kept their energy within 0.05 eV. The other four differed by 0.3 to 0.5 eV (20 to 35% of r²SCAN's mean gap), two each way, so a search can miss a lower form. In cells four times as large, relaxed again in r²SCAN at the lower cutoff and with no new search, 55 formation energies moved by 0.13 eV, and 39 levels by 0.12 (root mean squares; both about 9% of that gap). Those of charged added O, of two holes and of two trapped electrons moved by up to 0.5. At the same structures, 16 r²SCAN levels differed in VASP by 0.04 eV, and 47 formation energies by 0.08 (root mean squares; 3 and 6% of that gap). From each method's conduction edge, 27 two-electron levels of added O, and of N, F or Cl in an O's place, lay on average 0.60 eV higher in r²SCAN than in the RPA with G₀W₀'s edge, and 0.42 higher in HSE06 (20 and 14% of G₀W₀'s gap). DD-PBE0's and HISS's differed from the RPA's by 2 and 4% of it (root mean squares).", "lab_check": "No energy or level of this defect in an amorphous film was compared with a measurement, so those and their trends with composition are unchecked. In crystals, the enthalpies of making Zn₃N₂, GaN and InN from their metals' oxides and N₂, with O₂ given off, were compared with measured ones, at 298 K and with r²SCAN's harmonic modes. HSE06's were 8% too low (0.39 eV for each N; a root mean square), which misses our bar of 0.2 eV, DD-PBE0's 8%, r²SCAN's 6% and HISS's 3%. HSE06's changes between metals were off by 22% of the measured changes, within our bar of 50%. In crystalline ZnO, the (0/−1) level's depth under the conduction edge was compared with a measured optical threshold. HSE06's was 45% too shallow (0.95 eV), which misses our bar of 0.3 eV, r²SCAN's 72%, DD-PBE0's 30% and HISS's 27%, though a threshold can overstate a level's depth. There HSE06 puts most of the neutral form's hole on N, as is observed. The level's change between oxides is unchecked. HSE06's gap of amorphous InGaZnO₄ is 21% under measured ones, and DD-PBE0's and HISS's are 8 to 9% over.", "cell": {"atoms": "In24 Ga24 Zn24 O96", "side_Å": 12.96, "film's_density_g/cm³": 5.75}, "site": "cell 8, site 107 (GaZn3), an O that was chosen at random, apart from its cell's others", "that_O_in_the_perfect_film": {"its_metals_(and_how_many_O_each_has)": "Ga at 1.89 Å (4 O), Zn at 2.04 Å (4 O), Zn at 2.04 Å (4 O), Zn at 2.10 Å (4 O)", "Bader_charge_e": -1.3, "electron's_potential_energy_over_the_mean_at_O_eV": 0.13, "atoms_within_3.5_Å_of_it_xyz": "O 0.00 0.00 0.00; Ga -0.36 1.59 0.95; Zn 1.79 0.30 -0.93; Zn -0.35 -1.07 1.70; Zn -1.61 -1.04 -0.84; O -1.21 0.61 2.25; Zn -0.66 1.80 -2.05; O -0.39 -2.61 -1.00; O -1.38 2.50 -0.28; O 1.28 1.95 -1.76; O -1.97 -2.08 0.93; O 1.77 -1.17 -2.27; O 3.16 0.06 0.33; O 0.99 2.62 1.68; Ga 1.36 -2.80 -1.45; O -0.72 0.39 -3.35"}, "cell's_gap_eV": {"r²SCAN": 1.33, "HSE06": 2.42, "DD-PBE0": 3.39, "HISS": 3.34, "HSE06, relaxed": 2.45}, "calculated_static_permittivity_in_the_correction": 12.3, "charges": [{"charge": "+1", "starting_structures": "33", "it_is": "N bonded to an O", "bonds": ["O–N at 1.511 Å"], "its_anions": [{"atom": "O", "its_metals_(and_how_many_O_each_has)": "Ga at 1.85 Å (4 O), Ga at 2.04 Å (5 O)", "Bader_charge_e": -0.92}, {"atom": "N", "its_metals_(and_how_many_O_each_has)": "Zn at 1.96 Å (3 O), Zn at 1.98 Å (3 O), Zn at 2.00 Å (3 O)", "Bader_charge_e": -0.84}], "from_the_chosen_site_Å": 1.7, "film's_change": {"furthest_move": "Zn by 0.82 Å", "move_over_0.5_Å": "2 Zn, 3 O and 1 Ga", "bonds_broken": "2 Zn–O", "bonds_made": "1 Ga–O and 3 Zn–O"}, "atoms_within_3.5_Å_xyz": "O 0.01 -0.74 -0.17; N -0.01 0.74 0.17; Ga 1.55 -1.21 -1.09; Zn -1.96 1.10 0.14; Zn 0.07 0.83 2.13; Zn 1.61 1.69 -0.51; Ga -1.27 -2.04 0.73; O -2.17 -0.48 1.30; O 1.87 0.41 -2.03; O 0.05 -3.27 0.02; O -1.23 2.39 1.86; O 2.97 -1.57 0.01; O 0.39 -0.60 3.36", "its_own_atoms'_wavenumbers_cm⁻¹": [799, 682, 587, 484, 370, 200], "highest_filled_Kohn–Sham_level,_where_it's_over_the_valence_edge_and_lies_at_the_defect,_from_the_conduction_edge_eV": {"r²SCAN": -0.71, "HSE06": -1.69, "DD-PBE0": -2.64, "HISS": -2.5, "HSE06, relaxed": -1.65}, "formation_energy_eV": {"r²SCAN": 5.16, "HSE06": 5.39, "DD-PBE0": 5.87, "HISS": 6.14, "HSE06, relaxed": 5.41}, "of_which_the_images'_correction_in_r²SCAN_eV": 0.1, "to_add_for_a_free_energy_eV": {"against": "1 bar of N₂ and 0.2 bar of O₂"}}, {"charge": "0", "starting_structures": "8, of which 2 shared their charge with a band, or had no bond to hold it", "its_anions": [{"atom": "N", "its_metals_(and_how_many_O_each_has)": "Ga at 1.92 Å (3 O), Zn at 1.98 Å (3 O), Zn at 2.03 Å (3 O), Zn at 2.09 Å (3 O)", "Bader_charge_e": -1.28, "spin": 0.54}], "atoms_with_at_least_0.1_of_the_hole's_spin": [{"atom": "N", "its_metals_(and_how_many_O_each_has)": "Ga at 1.92 Å (3 O), Zn at 1.98 Å (3 O), Zn at 2.03 Å (3 O), Zn at 2.09 Å (3 O)", "Bader_charge_e": -1.28, "spin": 0.54, "is_the_defect's_own_atom": true}, {"atom": "O", "its_metals_(and_how_many_O_each_has)": "Ga at 1.86 Å (3 O), Zn at 1.99 Å (3 O), In at 2.04 Å (5 O)", "Bader_charge_e": -1.26, "spin": 0.13, "from_the_first_Å": 2.54, "is_the_defect's_own_atom": false}], "from_the_chosen_site_Å": 0.05, "film's_change": {"furthest_move": "O by 0.13 Å"}, "atoms_within_3.5_Å_xyz": "N 0.00 0.00 0.00; Ga -0.25 1.67 0.92; Zn -0.21 -1.06 1.66; Zn -1.56 -1.00 -0.83; Zn 1.85 0.34 -0.91; O -1.12 0.63 2.19; Zn -0.65 1.81 -1.99; O -0.40 -2.64 -1.08; O -1.35 2.58 -0.25; O 1.31 1.98 -1.72; O -1.90 -2.08 0.94; O 1.77 -1.12 -2.22; O 3.22 0.09 0.34; O 1.06 2.69 1.71; Ga 1.37 -2.78 -1.43; O -0.68 0.44 -3.34", "formation_energy_eV": {"r²SCAN": 4.74, "HSE06": 4.95, "DD-PBE0": 4.98, "HISS": 5.13, "HSE06, relaxed": 4.93}}, {"charge": "−1", "starting_structures": "25", "it_is": "a nitride ion", "its_anions": [{"atom": "N", "its_metals_(and_how_many_O_each_has)": "Ga at 1.91 Å (3 O), Zn at 1.99 Å (3 O), Zn at 2.01 Å (3 O), Zn at 2.02 Å (3 O), Zn at 2.19 Å (3 O)", "Bader_charge_e": -1.58}], "from_the_chosen_site_Å": 0.1, "film's_change": {"furthest_move": "Zn by 0.53 Å", "move_over_0.5_Å": "1 Zn", "bonds_broken": "1 Zn–O", "bonds_made": "1 Zn–O"}, "atoms_within_3.5_Å_xyz": "N 0.00 0.00 0.00; Ga -0.32 1.54 1.07; Zn 1.81 0.18 -0.80; Zn -0.24 -1.09 1.67; Zn -1.55 -1.08 -0.72; Zn -0.48 1.36 -1.65; O -1.10 0.57 2.47; O -1.32 2.50 -0.22; O -0.38 -2.72 -1.00; O 1.43 1.86 -1.76; O -1.92 -2.17 1.00; O 1.87 -1.25 -2.24; O 3.26 0.00 0.40; O 1.01 2.62 1.79; O -0.63 0.35 -3.28; Ga 1.39 -2.84 -1.39", "its_own_atoms'_wavenumbers_cm⁻¹": [633, 592, 446], "highest_filled_Kohn–Sham_level,_where_it's_over_the_valence_edge_and_lies_at_the_defect,_from_the_conduction_edge_eV": {"r²SCAN": -0.58, "HSE06": -1.56, "DD-PBE0": -2.5, "HISS": -2.3, "HSE06, relaxed": -1.65}, "formation_energy_eV": {"r²SCAN": 4.29, "HSE06": 4.05, "DD-PBE0": 3.66, "HISS": 3.86, "HSE06, relaxed": 4.01}, "of_which_the_images'_correction_in_r²SCAN_eV": 0.11, "to_add_for_a_free_energy_eV": {"against": "1 bar of N₂ and 0.2 bar of O₂"}}], "between_the_charges'_forms_in_r²SCAN_Å": {"+1 and 0": 1.7, "+1 and −1": 1.7, "0 and −1": 0.1}, "levels_from_the_conduction_edge_eV": {"(+1/−1)": {"r²SCAN": -0.44, "HSE06": -0.67, "DD-PBE0": -1.1, "HISS": -1.14, "HSE06, relaxed": -0.7}, "(+1/0)": {"r²SCAN": -0.41, "HSE06": -0.44, "DD-PBE0": -0.89, "HISS": -1.01, "HSE06, relaxed": -0.48}, "(0/−1)": {"r²SCAN": -0.46, "HSE06": -0.9, "DD-PBE0": -1.32, "HISS": -1.26, "HSE06, relaxed": -0.92}}, "those_levels_over_the_valence_edge_eV": {"(+1/−1)": {"r²SCAN": 0.89, "HSE06": 1.75, "DD-PBE0": 2.29, "HISS": 2.2, "HSE06, relaxed": 1.75}, "(+1/0)": {"r²SCAN": 0.92, "HSE06": 1.97, "DD-PBE0": 2.5, "HISS": 2.32, "HSE06, relaxed": 1.97}, "(0/−1)": {"r²SCAN": 0.87, "HSE06": 1.52, "DD-PBE0": 2.07, "HISS": 2.08, "HSE06, relaxed": 1.53}}, "correlation_energy_U,_the_second_electron's_level_less_the_first's_eV": {"r²SCAN": -0.04, "HSE06": -0.45, "DD-PBE0": -0.44, "HISS": -0.25, "HSE06, relaxed": -0.44}, "stablest_of_these_charges_at_the_conduction_edge,_before_any_hop": {"r²SCAN": "−1", "HSE06": "−1", "DD-PBE0": "−1", "HISS": "−1", "HSE06, relaxed": "−1"}, "those_methods_agree_on_it": true, "note_on_the_runs": "A run of rough relaxations has up to four, with the time of all and the steps of the longest.", "run_times": ["rough r²SCAN relaxations of a search, in our DFT code, 33 runs (168 atoms): 92 to 1,371 s each on 4 vCPUs (AMD EPYC, Intel Xeon).", "relaxations with a learned potential, and not DFT, 2 runs (168 atoms): 6 to 7 s each on one shared H100.", "r²SCAN relaxation and single point, in our DFT code, 4 runs (168 atoms): 247 to 880 s each on 8 vCPUs (AMD EPYC, Intel Xeon).", "single points in HSE06, DD-PBE0, HISS, with the search for lower states, in our DFT code, 3 runs (168 atoms): 44 to 120 s each on one H100.", "HSE06 relaxation and single point, in our DFT code, 3 runs (168 atoms): 24 to 69 s each on one H100.", "r²SCAN force constants by finite differences, in our DFT code, 3 runs (168 atoms): 322 to 1,299 s each on 8 vCPUs (Intel Xeon).", "the molecule N₂ in each method, with its modes, in our DFT code (2 atoms): 132 s on 8 vCPUs (AMD EPYC).", "the molecule O₂ in each method, in our DFT code (2 atoms): 69 s on one H200.", "rough r²SCAN relaxations of a search, in our DFT code (168 atoms): 49 s on 8 vCPUs (AMD EPYC).", "single points in HSE06, DD-PBE0, HISS, with the search for lower states, in our DFT code (168 atoms): 39 s on one H200.", "HSE06 relaxation and single point, in our DFT code (168 atoms): 20 s on one H200.", "single points in r²SCAN, HSE06, DD-PBE0, HISS, with the search for lower states, in our DFT code (168 atoms): 117 s on one H200.", "single points in HSE06, with the search for lower states, in our DFT code (168 atoms): 37 s on one H200."]}